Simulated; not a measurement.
{"formula": "Sr2Ag2NpS5", "space_group": "C2/m", "property": "effective masses", "method": {"name": "r²SCAN without spin–orbit coupling or phonons, as the bare bands' conductivity masses, averaged over each edge's carriers at 300 K", "program": "The DFT code and BoltzTraP2 26.3.1", "known_error": "We have no test on magnets or on bands as narrow as its electrons', whose masses depend strongly on the functional, and whose real carriers often hop as small polarons."}, "notes": ["A carrier's mass is the harmonic mean over directions.", "The distance to the next band is the least at one k-point, among the states within 0.1 eV of the edge.", "The moments are held in their order, which a real crystal may have lost at 300 K. Another order, even of nearly the same energy, can halve or double a heavy mass.", "Values are capped at 50 mₑ. A heavier mass is only rough, and the interpolation's noise can make it far too light.", "In reality an actinide's 5f bands are much changed by spin–orbit coupling and by correlation, which are left out, so the figures for any edge that is made of them are only a rough guide.", "The remaining notes are on the crystal's structure and ground state.", "A partly filled 5f shell has several states in r²SCAN, and a calculation can end in one that is up to 0.1 eV per atom above the lowest, with another gap and another ranking of the magnetic orders.", "The ground state's moments on neptunium are the spins alone, without the orbital moments that spin–orbit coupling brings. The real moments on neptunium, and their order, may be quite different, or they may vanish.", "r²SCAN puts the filled 5f levels of neptunium too high and the empty ones too low, so the real gap may be much wider than r²SCAN's.", "r²SCAN can choose the wrong magnetic order, or give one to a crystal that really has none."], "caution": "Some of these results are doubtful; see the notes after them.", "values": {"electron_mass_mₑ": 11, "electron_masses_by_direction_mₑ": {"along b": 6.4, "at 11° from the normal to the ab plane": 8.1, "at 11° from a": "over 50"}, "electron_density_of_states_mass_mₑ": 13, "effective_density_of_conduction_states_at_300_K_per_cm3": 1.1e+21, "distance_to_the_next_conduction_band_of_its_spin_eV": 0.0, "hole_mass_mₑ": 1.6, "hole_masses_by_direction_mₑ": {"along b": 0.66, "at 10° from the normal to the ab plane": 3.1, "at 10° from a": "over 50"}, "hole_density_of_states_mass_mₑ": 2.2, "effective_density_of_valence_states_at_300_K_per_cm3": 8.2e+19, "distance_to_the_next_valence_band_of_its_spin_eV": 0.1}, "structure": {"cell": {"a": 13.59, "b": 4.064, "c": 9.982, "beta": 120.72}, "sites": [["Ag", "4i", 0.407, 0, 0.6629], ["Sr", "4i", 0.1616, 0, 0.7298], ["Np", "2a", 0, 0, 0], ["S", "2d", 0, 0.5, 0.5], ["S", "4i", 0.1808, 0, 0.2871], ["S", "4i", 0.3901, 0, 0.063]], "relaxed_in": "r²SCAN", "starting_structure": "a calculated one, made by putting other elements into a structure from the Materials Project or the Crystallography Open Database and relaxing it with the learned potential PET-OMat"}, "ground_state": {"method": "r²SCAN", "program": "dft", "energy_above_hull_meV_per_atom": 0, "magnetic_order": "antiferromagnetic", "kind_of_order_is_decided_in_this_method": false}, "notes_on_the_results": {"notes": ["Electrons: 6.37 mₑ along b, 8.10 at 11° from the normal to the ab plane and 1100 at 11° from a, with a harmonic mean of 10.7. Their density-of-states mass, with all bands and valleys, is 12.6 mₑ. At the edge's own wavevector, the next band of its spin lies 0.06 eV higher. Among the states within 0.1 eV of the edge, that vertical distance falls to zero.", "Holes: 0.66 mₑ along b, 3.10 at 10° from the normal to the ab plane and 72 at 10° from a, with a harmonic mean of 1.63. Their density-of-states mass, with all bands and valleys, is 2.20 mₑ. At the edge's own wavevector, the next band of its spin lies 0.34 eV lower. Among the states within 0.1 eV of the edge, that vertical distance falls to about 0.10 eV.", "The gap of these bands, 0.96 eV, is well under HSE06's, 1.80, so their edges may be other states than the real ones, or have other shapes.", "The magnetic cell is twice as large as the crystal's primitive cell. That folds the bands, so the next band can be the same one, brought from another wavevector.", "The remaining notes are on the crystal's structure and ground state.", "The magnetic order is undecided, since the lowest states are too close to rank with confidence.", "The gap depends on the order: in r²SCAN and on the same k-points, another state, with a net moment of 3.0 μB per formula unit, has a gap that is 0.08 eV narrower."]}, "run_times": {"this_property": ["r²SCAN single point with band energies, 5 runs (20 atoms, 96 k-points, spin-polarised): from 99 s (bands at 261 k-points) to 4.3 min (bands at 320 k-points) on 16 vCPUs, summing to 12 min.", "BoltzTraP2, band interpolation and Boltzmann transport (20 atoms, 18 bands, 450 irreducible k-points): 10 s on 4 vCPUs (AMD EPYC).", "Together these used 3.1 vCPU-hours."]}}